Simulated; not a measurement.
{"formula": "MnInSn2S5", "space_group": "P2_1", "property": "effective masses", "method": {"name": "r²SCAN+rVV10 without spin–orbit coupling or phonons, as the bare bands' conductivity masses, averaged over each edge's carriers at 300 K", "program": "The DFT code and BoltzTraP2 26.3.1", "known_error": "We have no test on magnets, whose masses depend strongly on the functional."}, "notes": ["A carrier's mass is the harmonic mean over directions.", "The distance to the next band is the least at one k-point, among the states within 0.1 eV of the edge.", "The moments are held in their order, which a real crystal may have lost at 300 K. Another order, even of nearly the same energy, can halve or double a heavy mass.", "The remaining notes are on the crystal's structure and ground state.", "Without a U, the gap in r²SCAN+rVV10 of a compound with moments on an open d shell can be several times too narrow.", "r²SCAN+rVV10 can choose the wrong magnetic order, or give one to a crystal that really has none."], "caution": "Some of these results are doubtful; see the notes after them.", "values": {"electron_mass_mₑ": 2.9, "electron_masses_by_direction_mₑ": {"at 2° from a": 1.6, "along b": 4.6, "at 2° from the normal to the ab plane": 5.0}, "electron_density_of_states_mass_mₑ": 4.2, "effective_density_of_conduction_states_at_300_K_per_cm3": 2.1e+20, "distance_to_the_next_conduction_band_of_its_spin_eV": 0.0, "hole_mass_mₑ": 0.7, "hole_masses_by_direction_mₑ": {"at 18° from the normal to the ab plane": 0.5, "along b": 0.51, "at 18° from a": 3.2}, "hole_density_of_states_mass_mₑ": 1.3, "effective_density_of_valence_states_at_300_K_per_cm3": 3.5e+19, "distance_to_the_next_valence_band_of_its_spin_eV": 0.32}, "structure": {"cell": {"a": 3.763, "b": 13.589, "c": 8.516, "beta": 96.21}, "sites": [["Mn", "2a", 0.201, 0, 0.3165], ["In", "2a", 0.3214, 0.3311, 0.8965], ["Sn", "2a", 0.0934, 0.668, 0.8284], ["Sn", "2a", 0.1866, 0.5224, 0.3141], ["S", "2a", 0.1755, 0.6956, 0.1278], ["S", "2a", 0.1793, 0.9589, 0.0509], ["S", "2a", 0.2733, 0.1103, 0.5274], ["S", "2a", 0.2946, 0.4037, 0.6096], ["S", "2a", 0.4183, 0.2895, 0.2078]], "relaxed_in": "r²SCAN+rVV10", "starting_structure": "a calculated one from the Alexandria database"}, "ground_state": {"method": "r²SCAN+rVV10", "program": "dft", "energy_above_hull_meV_per_atom": 110, "magnetic_order": "antiferromagnetic"}, "notes_on_the_results": {"notes": ["The real crystal may be a metal, without these band edges.", "The magnetic cell is twice as large as the crystal's primitive cell. That folds the bands, so the next band can be the same one, brought from another wavevector.", "The remaining notes are on the crystal's structure and ground state.", "The crystal's relaxation began in space group Cmc2_1 with 18 atoms in the primitive cell, and didn't keep that symmetry."]}, "run_times": {"this_property": ["r²SCAN+rVV10 single point with band energies, 7 runs (36 atoms, 60 k-points, spin-polarised): from 80 s (bands at 26 k-points) to 28 min (bands at 320 k-points) on 16 vCPUs (Intel Xeon), summing to 52 min.", "BoltzTraP2, band interpolation and Boltzmann transport (36 atoms, 8 bands, 553 irreducible k-points): 15 s on 4 vCPUs (AMD EPYC).", "Together these used 14 vCPU-hours."]}}